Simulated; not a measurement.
{"formula": "Hf3Zn4Al2", "space_group": "C2/m", "property": "Bader charges", "method": {"name": "r²SCAN, with Bader's analysis of the density", "program": "our DFT code", "known_error": "In our tests on over 100 crystals, our DFT code's and VASP's mean charges of an element differed by 0.01 e in the median, and by about 0.3 e at most, in perchlorates, where our DFT code's match a calculation with all the electrons."}, "notes": ["Sites are numbered by element in the order of the structure's list, and are given only where an element's atoms differ by 0.05 e or more.", "A Bader charge is not an oxidation state: in a salt it's usually smaller, and in an alloy it also counts how the atoms share the space.", "Our own script averages the atoms' charges, and gives any maximum of the density on a bond between two like atoms of a non-metal or metalloid to those atoms.", "Electrons between the atoms, as in an electride, count as an atom's unless the density has a maximum there.", "The values leave out spin–orbit coupling."], "values": {"mean_charges_e": {"Hf": 1.22, "Zn": -1.08, "Al": 0.32}, "charges_of_unlike_sites_e": {"Zn1": -1.23, "Zn2": -0.93}, "mean_basin_volumes_Å3": {"Hf": 16.0, "Zn": 18.7, "Al": 14.2}}, "structure": {"cell": {"a": 9.748, "b": 4.3, "c": 8.083, "beta": 116.94}, "sites": [["Hf", "2a", 0, 0, 0], ["Hf", "4i", 0.3342, 0, 0.332], ["Zn", "4i", 0.0586, 0, 0.3937], ["Zn", "4i", 0.2802, 0, 0.9492], ["Al", "4i", 0.3883, 0, 0.7222]], "relaxed_in": "r²SCAN", "starting_structure": "a calculated one from the Alexandria database"}, "ground_state": {"method": "r²SCAN", "program": "our DFT code", "energy_above_hull_meV_per_atom": 11, "magnetic_order": "none"}, "run_times": {"this_property": ["Our DFT code, r²SCAN single point with Bader charges (9 atoms, 576 k-points): 17 s on 16 vCPUs (AMD EPYC)."]}}